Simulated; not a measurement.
{"formula": "Ba4In6O13", "space_group": "Iba2", "property": "Seebeck coefficient against doping and temperature", "of": {"carriers": "holes"}, "method": {"name": "Boltzmann equation at a constant relaxation time, on HSE06's bands with spin–orbit coupling, as our own script fitted them to its levels and r²SCAN's", "program": "The DFT code and BoltzTraP2 26.3.1", "known_error": "In our tests on 16 doped crystals with gaps under 1 eV in r²SCAN, it missed 66 measured coefficients by 20 μV/K in the median, and nine in ten by under 70. Our checks add no k-points between the lines that a note describes, so a value can occasionally be off by several times what they show, above all where many bands cross near an edge, as in a supercell."}, "notes": ["Each mass is that of one parabolic band with as many holes and the same conductivity or Seebeck coefficient.", "While one sign of carrier conducts, the coefficient depends on how the relaxation time changes with energy, and not on its length. The second set of values has scattering in proportion to the density of states, which in doped crystals missed measurements by more, nearly always falling short, and sometimes had the wrong sign.", "The highest power factor is sought among the dopings of 10¹⁷ to 10²¹ per cm³ that give the coefficient the carriers' own sign, and leave the Fermi level within 0.5 eV of the gap.", "Doping only moves the Fermi level in the static crystal's bands, which is crude at 10²¹ per cm³. Phonon drag and polarons are left out, and whether the crystal can be so doped or so heated isn't calculated.", "The remaining notes are on the crystal's structure and ground state.", "The gap of an oxide of Zn, Cd, In or tetravalent Sn in r²SCAN is often half the real one."], "caution": "Some of these results are doubtful; see the notes after them.", "structure": {"cell": {"a": 11.88, "b": 21.009, "c": 5.822}, "sites": [["Ba", "8c", 0.1234, 0.3362, 0], ["Ba", "8c", 0.1313, 0.1559, 0.007], ["In", "8c", 0.1061, 0.4523, 0.5023], ["In", "8c", 0.124, 0.2471, 0.5014], ["In", "8c", 0.1284, 0.0368, 0.5635], ["O", "4a", 0, 0, 0.2895], ["O", "8c", 0.0035, 0.2404, 0.7581], ["O", "8c", 0.0774, 0.4545, 0.8696], ["O", "8c", 0.117, 0.3547, 0.4813], ["O", "8c", 0.1322, 0.1319, 0.4981], ["O", "8c", 0.2195, 0.0351, 0.8968], ["O", "8c", 0.2492, 0.2472, 0.2497]], "relaxed_in": "r²SCAN", "starting_structure": "a calculated one from the Materials Project"}, "values": {"net_doping_per_cm3": [1e+18, 1e+19, 1e+20, 1e+21], "seebeck_coefficient_microvolt_per_K": {"300 K": [496, 298, 105, 13], "600 K": [556, 358, 161, 23], "900 K": [591, 393, 196, 35]}, "seebeck_coefficient_with_scattering_by_density_of_states_microvolt_per_K": {"300 K": [493, 295, 102, 6], "600 K": [550, 351, 154, 1], "900 K": [582, 383, 185, 3]}, "seebeck_coefficient_by_axis_microvolt_per_K": {"a": {"300 K": [495, 297, 104, 13], "600 K": [554, 356, 160, 18], "900 K": [590, 392, 195, 28]}, "b": {"300 K": [null, null, null, null], "600 K": [null, null, null, null], "900 K": [null, null, null, null]}, "c": {"300 K": [497, 298, 106, 14], "600 K": [557, 359, 162, 26], "900 K": [592, 394, 196, 40]}}, "conductivity_over_relaxation_time_1e18_per_ohm_m_s": {"300 K": [0.044, 0.44, 4.3, 31], "600 K": [0.042, 0.42, 4.1, 31], "900 K": [0.041, 0.41, 4.0, 30]}, "conductivity_over_relaxation_time_by_axis_1e18_per_ohm_m_s": {"a": {"300 K": [0.062, 0.62, 6.0, 41], "600 K": [0.059, 0.59, 5.8, 41], "900 K": [0.057, 0.57, 5.6, 40]}, "b": {"300 K": [null, null, null, null], "600 K": [null, null, null, null], "900 K": [null, null, null, null]}, "c": {"300 K": [0.07, 0.69, 6.8, 52], "600 K": [0.068, 0.68, 6.7, 51], "900 K": [0.066, 0.66, 6.5, 50]}}, "undoped_seebeck_coefficient_microvolt_per_K": {"900 K": -322}, "undoped_seebeck_coefficient_with_scattering_by_density_of_states_microvolt_per_K": {"900 K": -765}, "undoped_seebeck_coefficient_by_axis_microvolt_per_K": {"a": {"900 K": -161}, "b": {"900 K": -1041}, "c": {"900 K": -114}}, "undoped_conductivity_over_relaxation_time_1e18_per_ohm_m_s": {"900 K": 0.00017}, "undoped_conductivity_over_relaxation_time_by_axis_1e18_per_ohm_m_s": {"a": {"900 K": 0.00019}, "b": {"900 K": 0.0001}, "c": {"900 K": 0.00021}}, "undoped_carriers_of_each_sign_per_cm3": {"900 K": 1300000000000000.0}, "fermi_level_below_the_valence_band_top_eV": {"300 K": [-0.1, -0.03, 0.06, 0.49], "600 K": [-0.23, -0.11, 0.04, 0.49], "900 K": [-0.38, -0.2, 0.01, 0.48]}, "conductivity_mass_in_electron_masses": {"300 K": [0.64, 0.64, 0.66, 0.91], "600 K": [0.66, 0.67, 0.68, 0.92], "900 K": [0.69, 0.69, 0.7, 0.94]}, "seebeck_mass_in_electron_masses": {"300 K": [1.0, 1.0, 0.83, 0.44], "600 K": [0.81, 0.8, 0.73, 0.38], "900 K": [0.71, 0.71, 0.66, 0.38]}, "highest_power_factor_over_relaxation_time_1e10_W_per_m_K2_s": {"300 K": 5.6, "600 K": 11, "900 K": 16}, "doping_at_that_power_factor_per_cm3": {"300 K": 4e+19, "600 K": 9e+19, "900 K": 1e+20}, "seebeck_coefficient_at_that_power_factor_microvolt_per_K": {"300 K": 170, "600 K": 171, "900 K": 170}, "gap_of_these_bands_eV": 1.65}, "ground_state": {"method": "r²SCAN", "program": "dft", "energy_above_hull_meV_per_atom": 32, "magnetic_order": "none"}, "notes_on_the_results": {"notes": ["The bands are r²SCAN's, corrected by a fit to HSE06's own levels at 34 k-points. Near the edges the fit misses a point that is left out of it by about 1 meV, on average.", "The bands have a gap of 1.65 eV, against a gap of 0.88 eV in r²SCAN with spin–orbit coupling.", "Within 0.3 eV of their top, the valence bands have maxima at the zone-boundary point k = (0, 1, 0) (one valley). Here k is in the reciprocal axes of the conventional cell. Valleys with a barrier of under 15 meV between them count as one. Where two bands cross, the interpolation can make the crossing look like a valley.", "The sums count the calculated bands' states within 1.2 eV of the band edges, with BoltzTraP2's limit on the Fermi function's argument (fd._FD_XMAX) set to 60. For the second set, our script finds the mean squared velocity at each energy in bins of 0.005 meV, on up to eight randomly shifted k-meshes.", "BoltzTraP2 interpolated the bands from 293 k-points that symmetry leaves distinct, and misses further points near the edges by about 1 meV. The crystal's lattice planes lie up to 10.5 Å apart, so each k-point near a band edge was put on a line of 16 across the zone, at right angles to those planes. As a check, the sums were repeated with lines of half as many, and with a Fourier series that is smoother from one line to the next, each time with other random shifts. That changes the given tables of Seebeck coefficients and conductivities by 2% or less, with a coefficient's size taken as at least 86 μV/K and at most 500. Any that it changes by over 5%, or doesn't give, is null, as is an axis's coefficient wherever its conductivity is. So is any mass or power factor that rests on one, or itself changes by over 10%, or whose best doping isn't settled. The values along an axis are null wherever it conducts under 2% as well as the best, since the fit's errors of a few meV can exceed the bands' own dispersion along it.", "The undoped values hang on the gap, and the coefficient above all on the assumption that electrons and holes have the same relaxation time. At 900 K they hold only for a perfect crystal, since a real one's defects can outnumber so few carriers. At 300 and 600 K so few carriers cross the gap that they aren't given.", "The values without an axis are for grains of all orientations side by side. It can conduct under 5% as well along b as it does at best, so the coefficient there is of little use."]}, "run_times": {"this_property": ["r²SCAN+SOC single point with band energies, 6 runs (46 atoms, 45 k-points): from 70 s (bands at 4 k-points) to 3.6 min (bands at 32 k-points) on 16 vCPUs, summing to 16 min.", "Gaussian-process model of a hybrid's correction to the bands, 3 runs: 1 to 2 s each on 4 vCPUs, summing to 5 s.", "HSE06+SOC single point with band energies, 5 runs (46 atoms, 9 k-points, bands at 6 k-points, light settings): 25 to 36 min each on 8 vCPUs (AMD EPYC), summing to 2.6 h.", "r²SCAN+SOC single point with band energies, 5 runs (46 atoms, 45 k-points): from 4.4 min to 10 min (both of those: bands at 36 k-points) on 16 vCPUs (Intel Xeon), summing to 35 min.", "BoltzTraP2, band interpolation and Boltzmann transport, 3 runs (46 atoms, 18 bands): from 12 s to 17 s (both of those: 293 irreducible k-points) on 4 vCPUs (AMD EPYC), summing to 42 s.", "BoltzTraP2, band interpolation and search for valleys (46 atoms, 18 bands, 120 irreducible k-points): 4 s on 4 vCPUs (AMD EPYC).", "Together these used 34 vCPU-hours."]}}